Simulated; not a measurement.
{"formula": "TiZnGaAl", "space_group": "Pmmm", "property": "optical response and colour of a metal", "method": {"name": "r²SCAN", "program": "dft", "known_error": "In our tests on 21 metals, its reflectance near 633 nm missed the measured one by 4 percentage points in the median, but by 19 to 28 in copper, TiN and AuAl₂, and in an earlier test by 38 in VN."}, "notes": ["The spectrum is that of independent particles, without local fields or spin–orbit coupling. The free electrons' damping isn't calculated, but taken as 0.1 eV. The transitions between bands are smeared by 0.1 eV, and their lifetimes, which would smooth peaks and dips, are left out.", "A reflectance is a flat surface's at normal incidence, and the colour is that of its mirror reflection in daylight. They and ε are means over polarisations. The film is free-standing and has that mean ε, and the sunlight is AM1.5G. The sphere is far smaller than the wavelength, and a value for a range is a mean over photon energy.", "The lowest plasmon is taken as the first energy at which ε₁ rises through zero with an ε₂ under 2, or under 5 if that zero is sharp. The strongest peak of energy loss can lie far higher. Over 8 eV ε₁ often grazes zero, so the plasmon can be many eV wide, and another zero could have counted. Its energy hasn't been tested against measurement."], "values": {"unscreened_plasma_energy_of_free_electrons_eV": 5.2, "least_unscreened_plasma_energy_over_polarisations_eV": 5.09, "polarisation_of_plasmon_and_onset": "none, as they are those of the mean ε", "lowest_plasmon_eV": 15.72, "interband_onset_eV": null, "reflectance_percent": {"450 nm": 50, "550 nm": 53, "633 nm": 49, "650 nm": 49}, "permittivity_at_633_nm": {"ε1": 10, "ε2": 21}, "interband_ε2": {"0.5 eV": 12, "0.75 eV": 12, "1 eV": 12, "1.25 eV": 14, "1.5 eV": 18, "2 eV": 21, "3 eV": 14, "5 eV": 17}, "colour_CIELAB": {"L*": 77, "a*": -4, "b*": 2, "C*": 4}, "sunlight_absorbed_by_an_opaque_piece_percent": 48, "daylight_through_a_10_nm_film_percent": 20, "width_of_hyperbolic_range_eV": 0.0, "absorption_of_a_small_sphere_in_water_um2_per_um3": {"400 to 700 nm": 12, "700 to 1350 nm": 6.3}, "mean_interband_ε2_from_800_to_2500_nm": 13}, "structure": {"cell": {"a": 3.865, "b": 3.907, "c": 3.944}, "sites": [["Ti", "1a", 0, 0, 0], ["Zn", "1g", 0, 0.5, 0.5], ["Ga", "1f", 0.5, 0.5, 0], ["Al", "1d", 0.5, 0, 0.5]], "relaxed_in": "r²SCAN", "starting_structure": "a calculated one from the Alexandria database"}, "ground_state": {"method": "r²SCAN", "program": "dft", "energy_above_hull_meV_per_atom": 0, "magnetic_order": "none"}, "notes_on_the_results": {"notes": ["The free electrons' plasma energy is 5.20 eV (5.4 along a, 5.1 along b and 5.1 along c). The mean ε₁ first rises through zero at 1.05 eV, but with an ε₂ of 15 that is too damped to count as a plasmon. The lowest zero that is sharp, or has little loss, is the plasmon at 15.72 eV.", "Up to 8 eV, the mean ε₂ of the transitions between bands has local peaks of 22 at 2.3 eV and 22 at 4.6 eV. It is already over 1 at 0.3 eV, the lowest energy that is looked at, so no onset is given. A clear window, in which it stays under 1 just above the plasmon, is looked for only where the plasmon lies under 5 eV.", "At 633 nm, depending on the polarisation, it reflects 45% along a, 55% along b and 48% along c, a contrast of 10 points.", "Between 0.5 and 5 eV, a small sphere of it in water absorbs with its most prominent peak at 1.03 eV, where its cross-section for each volume is 7.6 μm² per μm³ and ε is −1.7 + 11i for the polarisation that absorbs most. By 5 eV that cross-section has risen further, to 31. The sphere's plasmon needs ε₁ near −3.5 and a small ε₂.", "From 2.29 eV to 2.81 eV, ε₁ is negative for one polarisation and positive for another, and that is the widest of several such stretches. But to count as hyperbolic it has to be larger in size than ε₂ in both, and no such range is 0.05 eV wide. Within that stretch it comes nearest at 2.56 eV, where ε is 1.6 + 20i along a, −1.1 + 18i along b and 3.0 + 23i along c."]}, "run_times": {"this_property": ["r²SCAN single point with independent-particle optics (4 atoms, 972 k-points, 486-point k-mesh for the optics, 45 bands, k·p interpolation between the k-points): 40 s on 4 vCPUs (AMD EPYC)."]}}